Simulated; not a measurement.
{"material": "amorphous Ti₀.₆Y₀.₄O₁.₈ on monolayer WS₂", "family": "amorphous insulators on monolayer channels", "design": {"channel": "WS2", "host": "Ti", "guest": "Y", "share": 0.4, "nitrogen": 0}, "what": "one cell of amorphous Ti₀.₆Y₀.₄O₁.₈", "formula": "Ti21Y14O63", "method": "Quenched from the melt with the learned potential PET-MAD, which also gave the vibrations, and relaxed with its cell in r²SCAN (our DFT code). The gap with vibrations is from one snapshot, so its difference from the gap at rest is noisy. A gap is at Γ. It passes over one filled level for every 20 anions, and up to as many empty ones that are spread over fewer than ten atoms. The optical permittivity is from r²SCAN in VASP.", "check_against_measurements": {"summary": "This method failed its check, against 20 barriers for holes by photoemission on MoS₂ and WS₂ of one or more layers. A change of insulator was 1.31 eV off (root mean square), where 0.5 was allowed and predicting no change gives 1.28. The values were 1.0 eV off, and the worst, one each of TiO₂ and ZnO, 2.5 eV. Three changes of channel on silica were 0.95 eV off, against 0.57. Six conduction edges by internal photoemission were from 0.4 eV too low to 1.4 eV too high. These figures are from before hydrogen was tethered to the anions in the melt. The channel's gap, which the barrier for electrons subtracts, is unchecked, as are the density, the permittivity and the bonds.", "properties": {}}, "caveats": ["By our own rule, a cell is partly crystallised if its cations' strongest Bragg peak is over half a perfect crystal's. Glassy ones have 0.15 to 0.4 of it, and some lie between.", "The hybrid's gaps of these glasses can miss those of real films by about 2 eV either way. Silica's is 9.9 eV against a measured 8.9 (Afanas'ev and Stesmans, 2000)."], "quench_ps": 13.8, "partly_crystallised": false, "density_g_cm3": 4.238, "optical_permittivity_zz": 4.405, "gap_ev": {"r2scan": 3.388, "hse06": 4.579, "dielectric_dependent_pbe0": 5.125, "dielectric_dependent_pbe0_with_vibrations": 4.784}, "cations": {"Ti": {"anions_around": 5.429, "median_bond_angstrom": 1.922}, "Y": {"anions_around": 7.429, "median_bond_angstrom": 2.342}}, "largest_force_left_ev_angstrom": 0.04, "structure_from_learned_potential": {"lattice_angstrom": [[10.855, 0.0, 0.0], [0.0, 10.855, 0.0], [0.0, 0.0, 10.855]], "sites_fractional": [["O", 0.4808, 0.9303, 0.1298], ["Ti", 0.3225, 0.5995, 0.367], ["Ti", 0.7078, 0.7196, 0.88], ["Ti", 0.0128, 0.6712, 0.0318], ["O", 0.1153, 0.0116, 0.9374], ["O", 0.9386, 0.3597, 0.7345], ["O", 0.8723, 0.7735, 0.3401], ["Ti", 0.7943, 0.8943, 0.4253], ["Ti", 0.1706, 0.8769, 0.8576], ["Y", 0.9039, 0.9554, 0.948], ["O", 0.3302, 0.1972, 0.5562], ["O", 0.0873, 0.8751, 0.5258], ["Ti", 0.6958, 0.2082, 0.8744], ["Y", 0.8945, 0.3412, 0.0666], ["O", 0.6117, 0.7875, 0.5028], ["O", 0.7355, 0.8817, 0.8398], ["O", 0.6778, 0.9109, 0.2946], ["O", 0.3218, 0.1011, 0.0663], ["Ti", 0.5729, 0.4479, 0.762], ["O", 0.5347, 0.4714, 0.1523], ["Y", 0.8383, 0.4682, 0.5937], ["Ti", 0.0253, 0.2226, 0.6644], ["O", 0.8602, 0.7143, 0.9559], ["O", 0.0637, 0.2636, 0.5167], ["O", 0.9193, 0.0021, 0.4076], ["Y", 0.6649, 0.0886, 0.1719], ["O", 0.8211, 0.2146, 0.203], ["O", 0.0868, 0.26, 0.064], ["O", 0.3046, 0.9823, 0.3781], ["Ti", 0.0666, 0.5315, 0.3382], ["O", 0.7898, 0.523, 0.1141], ["O", 0.6243, 0.6964, 0.0229], ["Y", 0.2973, 0.403, 0.6187], ["O", 0.4082, 0.411, 0.4242], ["O", 0.8431, 0.1611, 0.9237], ["O", 0.0067, 0.8727, 0.7737], ["Ti", 0.4622, 0.1576, 0.6805], ["O", 0.9449, 0.5495, 0.4384], ["O", 0.1723, 0.6912, 0.366], ["O", 0.2693, 0.4893, 0.2235], ["O", 0.512, 0.1337, 0.3143], ["Y", 0.3634, 0.6679, 0.8342], ["O", 0.6502, 0.5352, 0.601], ["O", 0.3829, 0.6707, 0.509], ["O", 0.1398, 0.7318, 0.9334], ["Ti", 0.4341, 0.0198, 0.9771], ["O", 0.9783, 0.5888, 0.6912], ["O", 0.411, 0.7163, 0.27], ["Ti", 0.0562, 0.4773, 0.7924], ["O", 0.8824, 0.1093, 0.6528], ["O", 0.69, 0.0377, 0.5006], ["Y", 0.1302, 0.6794, 0.5892], ["O", 0.809, 0.2887, 0.4861], ["O", 0.3427, 0.6475, 0.038], ["O", 0.3543, 0.8648, 0.9373], ["O", 0.8323, 0.8582, 0.5945], ["O", 0.7662, 0.9483, 0.0822], ["O", 0.1581, 0.3175, 0.7589], ["Ti", 0.5393, 0.6595, 0.5888], ["O", 0.0329, 0.6117, 0.1855], ["O", 0.6982, 0.5478, 0.8444], ["O", 0.5532, 0.7395, 0.7444], ["O", 0.2509, 0.8189, 0.7123], ["O", 0.4528, 0.3104, 0.7537], ["Ti", 0.2559, 0.0534, 0.2316], ["Y", 0.6421, 0.9162, 0.6691], ["Ti", 0.7163, 0.1873, 0.578], ["Y", 0.772, 0.7707, 0.1623], ["O", 0.0452, 0.3724, 0.2666], ["Ti", 0.3911, 0.4885, 0.0738], ["Y", 0.5042, 0.9327, 0.391], ["O", 0.2334, 0.8792, 0.1716], ["Ti", 0.369, 0.7994, 0.1239], ["O", 0.482, 0.4969, 0.9183], ["Ti", 0.6515, 0.5063, 0.0305], ["O", 0.2089, 0.5544, 0.742], ["Ti", 0.9708, 0.9522, 0.6305], ["O", 0.4424, 0.5347, 0.6874], ["O", 0.9785, 0.8289, 0.1086], ["Ti", 0.1955, 0.3336, 0.1771], ["O", 0.5808, 0.115, 0.9777], ["O", 0.2807, 0.2292, 0.281], ["O", 0.1895, 0.5046, 0.4752], ["O", 0.3706, 0.0845, 0.818], ["O", 0.015, 0.5022, 0.9523], ["O", 0.555, 0.2356, 0.5382], ["Y", 0.9529, 0.1977, 0.3532], ["O", 0.698, 0.3236, 0.7267], ["O", 0.1134, 0.0734, 0.6865], ["O", 0.6244, 0.1102, 0.7351], ["Y", 0.0581, 0.8556, 0.297], ["Y", 0.2572, 0.9874, 0.577], ["Ti", 0.4262, 0.247, 0.412], ["O", 0.0975, 0.0642, 0.2553], ["O", 0.6934, 0.3428, 0.9787], ["O", 0.4585, 0.9882, 0.5931], ["O", 0.2989, 0.3527, 0.0323], ["Y", 0.2107, 0.1943, 0.9147]]}, "structure_after_r2scan": {"lattice_angstrom": [[10.972, -0.294, 0.022], [-0.294, 10.785, -0.156], [0.022, -0.156, 10.797]], "sites_fractional": [["O", 0.48, 0.9321, 0.1225], ["Ti", 0.3182, 0.617, 0.3612], ["Ti", 0.7086, 0.7276, 0.8698], ["Ti", 0.988, 0.6649, 0.0405], ["O", 0.1126, 0.0065, 0.939], ["O", 0.9417, 0.3561, 0.7364], ["O", 0.8552, 0.7687, 0.3398], ["Ti", 0.7836, 0.8881, 0.4289], ["Ti", 0.1536, 0.8658, 0.8568], ["Y", 0.9017, 0.9562, 0.9463], ["O", 0.3308, 0.1872, 0.56], ["O", 0.083, 0.8671, 0.5251], ["Ti", 0.7008, 0.2125, 0.8788], ["Y", 0.9061, 0.3371, 0.0733], ["O", 0.6156, 0.7875, 0.4963], ["O", 0.7294, 0.8943, 0.8394], ["O", 0.6731, 0.9136, 0.2951], ["O", 0.3206, 0.098, 0.0668], ["Ti", 0.5678, 0.4479, 0.7531], ["O", 0.5491, 0.489, 0.1456], ["Y", 0.8367, 0.4698, 0.6094], ["Ti", 0.0287, 0.2212, 0.6664], ["O", 0.8596, 0.7298, 0.936], ["O", 0.0779, 0.2666, 0.5204], ["O", 0.9209, 0.9954, 0.4239], ["Y", 0.6649, 0.0905, 0.1749], ["O", 0.8279, 0.2152, 0.2121], ["O", 0.0939, 0.2574, 0.066], ["O", 0.3007, 0.9851, 0.3783], ["Ti", 0.0682, 0.5331, 0.342], ["O", 0.8082, 0.5587, 0.0988], ["O", 0.6257, 0.7004, 0.0123], ["Y", 0.2887, 0.3952, 0.6085], ["O", 0.4145, 0.3936, 0.4328], ["O", 0.8452, 0.1665, 0.927], ["O", 0.0039, 0.8682, 0.7677], ["Ti", 0.4631, 0.1539, 0.6787], ["O", 0.9598, 0.5587, 0.458], ["O", 0.176, 0.6996, 0.3688], ["O", 0.2832, 0.4949, 0.2239], ["O", 0.5118, 0.1249, 0.3119], ["Y", 0.3624, 0.6717, 0.8229], ["O", 0.6497, 0.5315, 0.596], ["O", 0.3929, 0.6776, 0.5028], ["O", 0.1196, 0.727, 0.941], ["Ti", 0.4324, 0.0232, 0.9763], ["O", 0.9787, 0.5871, 0.71], ["O", 0.4092, 0.7363, 0.2657], ["Ti", 0.0581, 0.4747, 0.8009], ["O", 0.8849, 0.1083, 0.6557], ["O", 0.6928, 0.0374, 0.5039], ["Y", 0.1195, 0.6728, 0.5915], ["O", 0.8194, 0.2896, 0.4933], ["O", 0.3452, 0.6441, 0.0269], ["O", 0.35, 0.864, 0.9344], ["O", 0.8237, 0.8548, 0.5991], ["O", 0.768, 0.9567, 0.0832], ["O", 0.157, 0.3157, 0.7676], ["Ti", 0.5433, 0.654, 0.581], ["O", 0.0356, 0.6186, 0.1962], ["O", 0.7015, 0.55, 0.8365], ["O", 0.555, 0.7378, 0.7375], ["O", 0.2438, 0.8123, 0.714], ["O", 0.4498, 0.3115, 0.7477], ["Ti", 0.2488, 0.0494, 0.2326], ["Y", 0.6373, 0.92, 0.669], ["Ti", 0.7172, 0.1892, 0.5809], ["Y", 0.7573, 0.779, 0.1604], ["O", 0.0504, 0.3728, 0.2682], ["Ti", 0.4044, 0.4925, 0.0669], ["Y", 0.4944, 0.9184, 0.3843], ["O", 0.2266, 0.8754, 0.1677], ["Ti", 0.3599, 0.8032, 0.1122], ["O", 0.4915, 0.493, 0.9134], ["Ti", 0.666, 0.5143, 0.0209], ["O", 0.2081, 0.5512, 0.7366], ["Ti", 0.966, 0.951, 0.6232], ["O", 0.4397, 0.5332, 0.6795], ["O", 0.9618, 0.8231, 0.1151], ["Ti", 0.2046, 0.3347, 0.1798], ["O", 0.5827, 0.1227, 0.9807], ["O", 0.2795, 0.2275, 0.2798], ["O", 0.1966, 0.5088, 0.4673], ["O", 0.3714, 0.0843, 0.8183], ["O", 0.0131, 0.4935, 0.9621], ["O", 0.5588, 0.2284, 0.539], ["Y", 0.9581, 0.1928, 0.3598], ["O", 0.6992, 0.3285, 0.7288], ["O", 0.1121, 0.0731, 0.6846], ["O", 0.6232, 0.1139, 0.7367], ["Y", 0.0478, 0.8458, 0.3009], ["Y", 0.254, 0.9801, 0.5803], ["Ti", 0.4274, 0.2332, 0.4153], ["O", 0.0916, 0.0554, 0.2602], ["O", 0.7098, 0.3494, 0.9869], ["O", 0.4557, 0.9828, 0.5915], ["O", 0.3096, 0.3493, 0.0357], ["Y", 0.2139, 0.1896, 0.9137]]}, "run_times": ["r²SCAN and HSE06 on the channel in our DFT code, 2 runs (3 to 12 atoms): 22 to 28 s each on 16 vCPUs (AMD EPYC, Intel Xeon).", "melt, quench and vibrations of the glass with PET-MAD, 6 runs (98 atoms): 1,936 to 2,183 s each on 4 vCPUs (AMD EPYC).", "r²SCAN relaxation of the glass in our DFT code, 6 runs (98 atoms): 217 to 572 s each on 16 vCPUs (AMD EPYC, Intel Xeon).", "levels of the glass in our DFT code, once with HSE06 and twice with dielectric-dependent PBE0, 6 runs (98 atoms): 278 to 451 s each on 16 vCPUs (AMD EPYC).", "melt and quench of the film with PET-MAD, 16 runs (124 atoms): 1,839 to 3,782 s each on 4 vCPUs (AMD EPYC).", "relaxation of the sheet on the film with PET-MAD and D3, 16 runs (160 atoms): 332 to 733 s each on 4 vCPUs (AMD EPYC, Intel Xeon).", "r²SCAN+rVV10 relaxation of the stack in our DFT code, 16 runs (160 atoms): 65 to 120 s each on 16 vCPUs (AMD EPYC, Intel Xeon)."]}